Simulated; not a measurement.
{"molecule": "HfCp(NH2)", "what": "How amido(cyclopentadienyl)hafnium ionises, takes up an electron and breaks into ions, in the gas", "formula": "C5H7HfN", "ligands": {"Cp": "cyclopentadienyl", "NH2": "amido"}, "about": "Each species is calculated as one molecule in vacuum, in its lowest form found. Molecules are chosen to fill series, and some have never been made.", "series": ["The ions of MCp(NH2), in the gas", "The ions of Hf(NH2)X, in the gas", "The ions of HfCpX, in the gas", "The ions of HfCpₙ(NH2), in the gas", "The ions of HfCp₂₋ₙ(NH2)ₙ, in the gas", "The ions of HfCp(NH2)ₙ, in the gas", "Ions by the loss of Cp from MCp(NH2), in the gas", "Ions by the loss of X from Hf(NH2)X, in the gas", "Ions by the loss of Cp from HfCpX, in the gas", "Ions by the loss of Cp from HfCp(NH2)ₙ, in the gas", "Ions by the loss of NH2 from MCp(NH2), in the gas", "Ions by the loss of NH2 from Hf(NH2)X, in the gas", "Ions by the loss of X from HfCpX, in the gas", "Ions by the loss of NH2 from HfCpₙ(NH2), in the gas", "Ions by the loss of NH2 from HfCp(NH2)ₙ, in the gas"], "method": {"program": "PySCF 2.15.1, with density fitting. Our own code converges most of its orbitals, by direct minimisation, moves the atoms, and does some of its sums in a faster order.", "structures": "Relaxed in ωB97X-D3(BJ) and def2-TZVP (def2-SVP on C and H past 12 atoms), with core potentials beyond Kr, and with diffuse s and p functions for an anion. Differences of its forces gave the harmonic vibrations. Hirshfeld's charges and spins rest on spherical, spin-restricted Hartree–Fock atoms in their ground configurations, with fractional fillings.", "search": "A neutral's shapes, conformers and spins were searched with the learned potential OrbMol-v2, and then with DFT. Each ion was relaxed in its likely spins, first in def2-SVP, from the neutral's structure, from forms that the potential proposed and, with up to 8 atoms, from stretched and bent ones. It's the lowest form that any start reached, even if its bonds changed. Other isomers weren't searched for, and may lie lower.", "energies": "Differences of single points on those structures, with all electrons and scalar relativity (X2C), in x2c-TZVPPall with diffuse s, p and d functions (on H, x2c-TZVPall with a diffuse s). Each electronic state is the lowest found in ωB97X-D3(BJ), and the other methods start from it. Open shells are unrestricted, and so is a singlet where that was found to lower it. The main method is ωB97M-V, whose VV10 term is added after convergence, and B2GP-PLYP is a double hybrid. Each species has the spin that is lowest in ωB97M-V, unless all three other functionals put another lower. PBE0, and r²SCAN more so, tend to spread a hole or an extra electron too widely, which makes such ions too stable. An anion counts only if it holds its electron, in ωB97M-V and at its own structure, since the energy of one that doesn't depends on the basis.", "CCSD(T)": "On BHandHLYP's determinant of the same state, in x2c-QZVPPall with diffuse s to f functions (on H, x2c-TZVPPall with diffuse s and p). The empty orbitals are cut to the natural ones with fillings over about 10⁻⁴, and MP2 adds the rest. The valence is correlated, with the outer core of groups 1 to 12 and the filled d shell of groups 13 and 14. It isn't extrapolated to a complete basis.", "shared_terms": "Every method's value includes the same spin–orbit shift, from two-component X2C with Boettger's screening, in a split-valence basis, with 30% exact and 70% non-collinear Slater exchange, whose spin part is scaled where a transition metal's spin would otherwise change. In tests that scaling itself lowered a state by up to 0.14 eV (2% of an ionisation energy), and which states had it isn't recorded. The shift can also miss much of a degenerate level's lowering, which matters most in small radicals of heavy metals. Adiabatic values and thresholds are for 0 K, with the same unscaled zero-point energies. Vertical ones have none. An affinity is positive where the anion lies below the neutral.", "neutrals_whose_search_was_refined_in_PBE0-D3(BJ)_in_dft": ["Cp", "NH2"]}, "checks_against_measurements": ["On 24 measured vertical ionisation energies of transition metals' compounds (d⁰ and d¹⁰ halides and oxides, metallocenes and two carbonyls), ωB97M-V is off by a mean of 0.22 eV (2.3%), which passes the limit of 5% that was set beforehand, as do its trends. It had no case like this one, so this counts as unchecked.", "On 23 measured adiabatic ionisation energies of transition metals' compounds (small oxides, carbonyls, Cp compounds and three monofluorides), ωB97M-V is off by a mean of 0.22 eV (2.9%), which passes the limit of 5% that was set beforehand, as do its trends. It had no case like this one, so this counts as unchecked.", "On 36 measured adiabatic electron affinities of transition metals' compounds (mostly oxides and carbonyls, with only two halides), ωB97M-V is off by a mean of 0.20 eV (9.8%), which passes the limit of 12% that was set beforehand, as do its trends. It had no case like this one, so this counts as unchecked.", "On 14 measured vertical detachment energies (two thirds of them of metal halides' closed-shell anions), ωB97M-V is off by a mean of 0.13 eV (2.7%), but that is too few to judge. It gave no value for 1 more. Its mean signed error is -2.0%, and its largest is 0.22 eV. Its differences between related molecules are 17% off, and 5 of the 5 that are clearly not zero have the right sign. The other methods' mean errors are PBE0-D3(BJ) 11.1% on 14, r²SCAN-D4 15.0% on 14, B2GP-PLYP-D3(BJ) 5.4% on 14, CCSD(T) 1.2% on 14.", "On 16 measured thresholds of dissociative ionisation (of halomethanes, three hydrides and three carbonyls), ωB97M-V is off by a mean of 0.25 eV (2.1%), which passes the limit of 3% that was set beforehand, as do its trends. It had no case like this one, so this counts as unchecked.", "Vertical affinities and the other thresholds have no check of their own."], "check_of_the_search": "120 of these molecules, of up to 25 atoms, were drawn at random and calculated again from other starts, with twice the search. Of 63 main-group ones, 59 kept their ionisation energies and adiabatic affinity within 0.05 eV (about 0.5% of an ionisation energy), and in 1 a value changed by over 0.2 eV or only one search found the ion. Of 57 with a transition metal, 54 kept their ionisation energies and adiabatic affinity within 0.05 eV (about 0.5% of an ionisation energy), and in none a value changed by over 0.2 eV or only one search found the ion.", "check_in_a_second_code": "Psi4 1.11 repeated ωB97M-V's single points for 56 small molecules drawn at random, from its own first guess and with no search for the electronic state. Of 99 adiabatic ionisation energies and affinities, 88 agree within 0.02 eV (about 0.2% of an ionisation energy, or 1% of an affinity), and 9 differ by over 0.1 eV. In 8 of those Psi4's total energies are the higher, as they would be if it stopped in a higher state. The median difference is 0.3 meV. ", "doubts": ["Some of these results are doubtful; see the notes after them."], "ionisation": {"vertical_ionisation_energy": {"eV": {"ωB97M-V": 6.29, "PBE0-D3(BJ)": 6.19, "r²SCAN-D4": 6.27, "B2GP-PLYP-D3(BJ)": 6.15, "CCSD(T)": 6.26}, "agreement": "They agree on its sign, and span 0.14 eV (2% of ωB97M-V's).", "of_which_eV": {"spin–orbit": 0.08}}, "adiabatic_ionisation_energy": {"eV": {"ωB97M-V": 6.01, "PBE0-D3(BJ)": 5.84, "r²SCAN-D4": 5.84, "B2GP-PLYP-D3(BJ)": 5.89, "CCSD(T)": 6.02}, "agreement": "They agree on its sign, and span 0.18 eV (3% of ωB97M-V's).", "of_which_eV": {"zero-point": 0.05, "spin–orbit": 0.03}}, "the_ion's_relaxation_from_the_neutral's_structure_in_ωB97M-V_eV": -0.28, "the_orbital_that_is_emptied_in_ωB97M-V": {"percent_on": {"Hf 6s": 50, "Hf 5d": 44}, "rms_radius_Å": 1.8, "note": "One of the two states is a broken-symmetry singlet, which can make this orbital too local.", "without_that_electron_it_is_a": "doublet"}}, "attachment": {"vertical_electron_affinity": {"eV": {"ωB97M-V": 0.16, "PBE0-D3(BJ)": 0.25, "r²SCAN-D4": 0.31, "B2GP-PLYP-D3(BJ)": 0.21, "CCSD(T)": 0.35}, "agreement": "They agree on its sign, and span 0.19 eV (119% of ωB97M-V's).", "of_which_eV": {"spin–orbit": 0.0}}, "adiabatic_electron_affinity": {"eV": {"ωB97M-V": 0.21, "PBE0-D3(BJ)": 0.3, "r²SCAN-D4": 0.35, "B2GP-PLYP-D3(BJ)": 0.27, "CCSD(T)": 0.42}, "agreement": "They agree on its sign, and span 0.21 eV (100% of ωB97M-V's).", "of_which_eV": {"zero-point": 0.06, "spin–orbit": -0.03}}, "anion's_vertical_detachment_energy": {"eV": {"ωB97M-V": 0.23, "PBE0-D3(BJ)": 0.3, "r²SCAN-D4": 0.33, "B2GP-PLYP-D3(BJ)": 0.28, "CCSD(T)": 0.43}, "agreement": "They agree on its sign, and span 0.20 eV (87% of ωB97M-V's).", "of_which_eV": {"spin–orbit": -0.03}}, "the_ion's_relaxation_from_the_neutral's_structure_in_ωB97M-V_eV": -0.02, "the_extra_electron's_orbital_in_the_relaxed_anion_in_ωB97M-V": {"percent_on": {"Hf 5d": 77, "C 2p": 13, "Hf 6s": 5, "beyond the free atoms' filled and partly filled shells": 4}, "rms_radius_Å": 1.9, "note": "One of the two states is a broken-symmetry singlet, which can make this orbital too local.", "without_that_electron_it_is_a": "singlet"}}, "breaking": {"a_threshold_is": "The least energy that an electron has to bring, for two parts at rest in their lowest forms. An ion can appear later than that, since no barrier or rate of breaking is calculated, and attachment happens only at the molecule's resonances, which aren't calculated either. A negative threshold means that the step gives out energy. To break a bond into neutrals or an ion pair, an electron usually has to excite the molecule first, which can take several eV more than the energy given. Only the breaks that are listed were calculated, and another, such as one within a ligand or the loss of H2 or HX, may need less.", "breaks": [{"parts": [{"species": "Hf(NH2)", "name": "amidohafnium", "spins": {"Hf(NH2)": "doublet", "Hf(NH2)⁺": "singlet"}, "in_ωB97M-V_eV": {"adiabatic ionisation energy": 6.25}, "notes": ["The lowest form found of Hf(NH2)⁻ doesn't hold its electron in ωB97M-V."]}, {"species": "Cp", "name": "cyclopentadienyl radical", "spins": {"Cp": "doublet", "Cp⁺": "triplet", "Cp⁻": "singlet"}, "in_ωB97M-V_eV": {"adiabatic ionisation energy": 8.32, "adiabatic electron affinity": 1.78}}], "thresholds": [{"bond dissociation energy at 0 K": "HfCp(NH2) → Hf(NH2) + Cp", "eV": {"ωB97M-V": 4.32, "PBE0-D3(BJ)": 4.31, "r²SCAN-D4": 4.32, "B2GP-PLYP-D3(BJ)": 4.42, "CCSD(T)": 4.3}, "agreement": "They agree on its sign, and span 0.12 eV (3% of ωB97M-V's).", "of_which_eV": {"zero-point": -0.16, "spin–orbit": -0.09}}, {"dissociative ionisation": "e⁻ + HfCp(NH2) → Hf(NH2)⁺ + Cp + 2 e⁻", "eV": {"ωB97M-V": 10.57, "PBE0-D3(BJ)": 10.57, "r²SCAN-D4": 10.53, "B2GP-PLYP-D3(BJ)": 10.69, "CCSD(T)": 10.61}, "agreement": "They agree on its sign, and span 0.16 eV (2% of ωB97M-V's).", "of_which_eV": {"zero-point": -0.14, "spin–orbit": 0.01}, "dissociation_energy_of_HfCp(NH2)⁺_into_these_in_ωB97M-V_eV": 4.55}, {"dissociative ionisation": "e⁻ + HfCp(NH2) → Hf(NH2) + Cp⁺ + 2 e⁻", "eV": {"ωB97M-V": 12.64, "PBE0-D3(BJ)": 12.56, "r²SCAN-D4": 12.52, "B2GP-PLYP-D3(BJ)": 12.61, "CCSD(T)": 12.69}, "agreement": "They agree on its sign, and span 0.17 eV (1% of ωB97M-V's).", "of_which_eV": {"zero-point": -0.08, "spin–orbit": -0.09}, "dissociation_energy_of_HfCp(NH2)⁺_into_these_in_ωB97M-V_eV": 6.62}, {"dissociative attachment": "e⁻ + HfCp(NH2) → Hf(NH2) + Cp⁻", "eV": {"ωB97M-V": 2.54, "PBE0-D3(BJ)": 2.58, "r²SCAN-D4": 2.63, "B2GP-PLYP-D3(BJ)": 2.58, "CCSD(T)": 2.48}, "agreement": "They agree on its sign, and span 0.15 eV (6% of ωB97M-V's).", "of_which_eV": {"zero-point": -0.15, "spin–orbit": -0.09}, "dissociation_energy_of_HfCp(NH2)⁻_into_these_in_ωB97M-V_eV": 2.75}, {"ion pair": "e⁻ + HfCp(NH2) → Hf(NH2)⁺ + Cp⁻ + e⁻", "eV": {"ωB97M-V": 8.78, "PBE0-D3(BJ)": 8.83, "r²SCAN-D4": 8.84, "B2GP-PLYP-D3(BJ)": 8.85, "CCSD(T)": 8.8}, "agreement": "They agree on its sign, and span 0.07 eV (1% of ωB97M-V's).", "of_which_eV": {"zero-point": -0.14, "spin–orbit": 0.01}}]}, {"parts": [{"species": "HfCp", "name": "(cyclopentadienyl)hafnium", "spins": {"HfCp": "doublet", "HfCp⁺": "singlet", "HfCp⁻": "triplet"}, "in_ωB97M-V_eV": {"adiabatic ionisation energy": 5.97, "adiabatic electron affinity": 0.23}}, {"species": "NH2", "name": "amino radical", "spins": {"NH2": "doublet", "NH2⁺": "triplet", "NH2⁻": "singlet"}, "in_ωB97M-V_eV": {"adiabatic ionisation energy": 11.11, "adiabatic electron affinity": 0.67}}], "thresholds": [{"bond dissociation energy at 0 K": "HfCp(NH2) → HfCp + NH2", "eV": {"ωB97M-V": 4.52, "PBE0-D3(BJ)": 4.41, "r²SCAN-D4": 4.42, "B2GP-PLYP-D3(BJ)": 4.53, "CCSD(T)": 4.38}, "agreement": "They agree on its sign, and span 0.15 eV (3% of ωB97M-V's).", "of_which_eV": {"zero-point": -0.13, "spin–orbit": -0.07}}, {"dissociative ionisation": "e⁻ + HfCp(NH2) → HfCp⁺ + NH2 + 2 e⁻", "eV": {"ωB97M-V": 10.49, "PBE0-D3(BJ)": 10.32, "r²SCAN-D4": 10.31, "B2GP-PLYP-D3(BJ)": 10.46, "CCSD(T)": 10.54}, "agreement": "They agree on its sign, and span 0.23 eV (2% of ωB97M-V's).", "of_which_eV": {"zero-point": -0.11, "spin–orbit": -0.01}, "dissociation_energy_of_HfCp(NH2)⁺_into_these_in_ωB97M-V_eV": 4.48}, {"dissociative ionisation": "e⁻ + HfCp(NH2) → HfCp + NH2⁺ + 2 e⁻", "eV": {"ωB97M-V": 15.63, "PBE0-D3(BJ)": 15.51, "r²SCAN-D4": 15.5, "B2GP-PLYP-D3(BJ)": 15.61, "CCSD(T)": 15.5}, "agreement": "They agree on its sign, and span 0.13 eV (1% of ωB97M-V's).", "of_which_eV": {"zero-point": -0.19, "spin–orbit": -0.07}, "dissociation_energy_of_HfCp(NH2)⁺_into_these_in_ωB97M-V_eV": 9.62}, {"dissociative attachment": "e⁻ + HfCp(NH2) → HfCp⁻ + NH2", "eV": {"ωB97M-V": 4.29, "PBE0-D3(BJ)": 3.92, "r²SCAN-D4": 3.88, "B2GP-PLYP-D3(BJ)": 4.24, "CCSD(T)": 3.99}, "agreement": "They agree on its sign, and span 0.41 eV (10% of ωB97M-V's).", "of_which_eV": {"zero-point": -0.18, "spin–orbit": 0.0}, "dissociation_energy_of_HfCp(NH2)⁻_into_these_in_ωB97M-V_eV": 4.5}, {"dissociative attachment": "e⁻ + HfCp(NH2) → HfCp + NH2⁻", "eV": {"ωB97M-V": 3.85, "PBE0-D3(BJ)": 3.87, "r²SCAN-D4": 3.88, "B2GP-PLYP-D3(BJ)": 3.88, "CCSD(T)": 3.66}, "agreement": "They agree on its sign, and span 0.22 eV (6% of ωB97M-V's).", "of_which_eV": {"zero-point": -0.14, "spin–orbit": -0.07}, "dissociation_energy_of_HfCp(NH2)⁻_into_these_in_ωB97M-V_eV": 4.06}, {"ion pair": "e⁻ + HfCp(NH2) → HfCp⁺ + NH2⁻ + e⁻", "eV": {"ωB97M-V": 9.82, "PBE0-D3(BJ)": 9.78, "r²SCAN-D4": 9.78, "B2GP-PLYP-D3(BJ)": 9.82, "CCSD(T)": 9.82}, "agreement": "They agree on its sign, and span 0.04 eV (0% of ωB97M-V's).", "of_which_eV": {"zero-point": -0.12, "spin–orbit": -0.01}}]}], "notes": ["In ωB97M-V the lowest dissociative ionisation here is e⁻ + HfCp(NH2) → HfCp⁺ + NH2 + 2 e⁻, at 10.49 eV. It's the lowest in the other methods too.", "In ωB97M-V the lowest dissociative attachment here is e⁻ + HfCp(NH2) → Hf(NH2) + Cp⁻, at 2.54 eV. It's the lowest in the other methods too."]}, "structures": [{"species": "HfCp(NH2)", "spin": "singlet", "⟨S²⟩_in_ωB97M-V": 0.29, "spins_relaxed": ["singlet", "triplet"], "electronic_energies_of_other_low_spins_over_this_one_eV": {"triplet": {"ωB97M-V": 0.35, "PBE0-D3(BJ)": 0.09, "r²SCAN-D4": 0.01, "B2GP-PLYP-D3(BJ)": 0.19}}, "starts_relaxed": {"by the learned potential": 66, "by DFT": 4}, "in_ωB97X-D3(BJ)": {"parts": [{"part": "Hf", "count": 1, "Hirshfeld_charge_e": 0.33, "Hirshfeld_spin": 0.0}, {"part": "Cp", "count": 1, "distances_Å": {"Hf–C": [2.526, 2.535, 2.536, 2.548, 2.554]}, "Hirshfeld_charge_e": -0.11, "Hirshfeld_spin": 0.0}, {"part": "NH2", "count": 1, "distances_Å": {"Hf–N": 2.032}, "Hirshfeld_charge_e": -0.22, "Hirshfeld_spin": 0.0}], "angles_degrees": {"Cp–Hf–N": [179]}, "zero_point_energy_eV": 2.924, "atoms_Å": "Hf 0.000 0.000 0.000; C -0.962 1.800 -1.506; C -0.981 2.343 -0.197; C -1.907 1.599 0.573; C -2.453 0.587 -0.253; C -1.870 0.713 -1.542; H -0.360 2.162 -2.340; H -0.395 3.193 0.153; H -2.152 1.771 1.621; H -3.203 -0.146 0.042; H -2.097 0.094 -2.410; N 1.478 -1.300 0.505; H 2.418 -1.045 0.784; H 1.414 -2.310 0.521"}}, {"species": "HfCp(NH2)⁺", "spin": "doublet", "⟨S²⟩_in_ωB97M-V": 0.75, "starts_relaxed": {"by the learned potential": 22, "by DFT": 3}, "in_ωB97X-D3(BJ)": {"parts": [{"part": "Hf", "count": 1, "Hirshfeld_charge_e": 0.87, "Hirshfeld_spin": 0.86}, {"part": "Cp", "count": 1, "distances_Å": {"Hf–C": [2.372, 2.415, 2.415, 2.51, 2.51]}, "Hirshfeld_charge_e": 0.2, "Hirshfeld_spin": 0.11}, {"part": "NH2", "count": 1, "distances_Å": {"Hf–N": 1.992}, "Hirshfeld_charge_e": -0.07, "Hirshfeld_spin": 0.02}], "angles_degrees": {"Cp–Hf–N": [132]}, "zero_point_energy_eV": 2.974, "atoms_Å": "Hf 0.000 0.000 0.000; C -0.307 1.391 -1.896; C -0.427 2.251 -0.764; C -1.630 1.907 -0.086; C -2.237 0.833 -0.775; C -1.419 0.498 -1.890; H 0.491 1.418 -2.640; H 0.250 3.064 -0.498; H -2.012 2.394 0.814; H -3.174 0.340 -0.505; H -1.632 -0.269 -2.636; N 1.794 -0.778 -0.378; H 2.690 -0.344 -0.170; H 1.984 -1.601 -0.944"}}, {"species": "HfCp(NH2)⁻", "spin": "doublet", "⟨S²⟩_in_ωB97M-V": 0.77, "spins_relaxed": ["doublet", "quartet"], "starts_relaxed": {"by the learned potential": 44, "by DFT": 6}, "in_ωB97X-D3(BJ)": {"parts": [{"part": "Hf", "count": 1, "Hirshfeld_charge_e": -0.09, "Hirshfeld_spin": 0.79}, {"part": "Cp", "count": 1, "distances_Å": {"Hf–C": [2.459, 2.51, 2.529, 2.605, 2.617]}, "Hirshfeld_charge_e": -0.55, "Hirshfeld_spin": 0.23}, {"part": "NH2", "count": 1, "distances_Å": {"Hf–N": 2.069}, "Hirshfeld_charge_e": -0.36, "Hirshfeld_spin": -0.01}], "angles_degrees": {"Cp–Hf–N": [173]}, "zero_point_energy_eV": 2.862, "atoms_Å": "Hf 0.000 0.000 0.000; C -0.910 -0.961 -2.073; C -1.723 0.190 -1.816; C -2.516 -0.087 -0.671; C -2.208 -1.387 -0.220; C -1.220 -1.938 -1.074; H -0.246 -1.103 -2.925; H -1.756 1.102 -2.411; H -3.211 0.603 -0.192; H -2.621 -1.864 0.670; H -0.791 -2.937 -0.993; N 1.717 0.759 0.869; H 1.667 1.101 1.826; H 2.664 0.865 0.534"}}], "notes_on_the_results": {"doubts": ["In ωB97M-V, HfCp(NH2) is a mixture of spins (⟨S²⟩ is 0.29, against 0.00 for a pure singlet), and no energy is corrected for that.", "In the reference determinant of B2GP-PLYP-D3(BJ), HfCp(NH2)⁻ is a mixture of spins (⟨S²⟩ is 1.03, against 0.75 for a pure doublet), which makes B2GP-PLYP-D3(BJ) less sure.", "In ωB97M-V, Hf(NH2)⁺ is a mixture of spins (⟨S²⟩ is 0.18, against 0.00 for a pure singlet), and no energy is corrected for that.", "In the reference determinant of CCSD(T), HfCp is a mixture of spins (⟨S²⟩ is 0.97, against 0.75 for a pure doublet), which makes CCSD(T) and B2GP-PLYP-D3(BJ) less sure.", "The methods disagree on the spin of HfCp⁺: the triplet is lower in PBE0-D3(BJ) and r²SCAN-D4, by up to 0.08 eV. The relaxed HfCp⁺ is taken as the singlet in every method.", "In ωB97M-V, HfCp⁺ is a mixture of spins (⟨S²⟩ is 0.61, against 0.00 for a pure singlet), and no energy is corrected for that.", "In the reference determinant of CCSD(T), HfCp⁻ is a mixture of spins (⟨S²⟩ is 2.22, against 2.00 for a pure triplet), which makes CCSD(T) and B2GP-PLYP-D3(BJ) less sure.", "In the reference determinant of B2GP-PLYP-D3(BJ), HfCp(NH2)⁻ at the neutral's structure is a mixture of spins (⟨S²⟩ is 1.07, against 0.75 for a pure doublet), which makes B2GP-PLYP-D3(BJ) less sure.", "In ωB97M-V, HfCp(NH2) at the anion's structure is a mixture of spins (⟨S²⟩ is 0.38, against 0.00 for a pure singlet), and no energy is corrected for that."]}, "run_times": ["search over shapes, conformers and spins, with the learned potential OrbMol-v2, 3 runs (4 to 14 atoms): 16 to 51 s each on 4 vCPUs (AMD EPYC, Intel Xeon).", "ωB97X-D3(BJ) relaxations of a neutral species, with its vibrations, and its single points in four functionals and with spin–orbit coupling, and its ions at that structure, its Hartree–Fock orbitals and its dipole in small fields, in PySCF, 2 runs (11 to 14 atoms): 1,174 to 1,444 s each on 8 vCPUs (AMD EPYC).", "CCSD(T) in a quadruple-zeta basis, in PySCF, 12 runs (11 to 14 atoms): 1,171 to 6,494 s each on 16 vCPUs (AMD EPYC, Intel Xeon).", "search over the ions' shapes, conformers and spins, with the learned potential OrbMol-v2, 5 runs (3 to 14 atoms): 16 to 82 s each on 4 vCPUs (AMD EPYC).", "ωB97X-D3(BJ) relaxations of a cation, with its vibrations, and its single points in four functionals and with spin–orbit coupling, in PySCF, 2 runs (11 to 14 atoms): 960 to 1,066 s each on 8 vCPUs (AMD EPYC).", "ωB97X-D3(BJ) relaxations of an anion, with its vibrations, and its single points in four functionals and with spin–orbit coupling, in PySCF, 2 runs (11 to 14 atoms): 1,619 to 2,141 s each on 8 vCPUs (AMD EPYC).", "ωB97X-D3(BJ) relaxations of a neutral species, with its vibrations, and its single points in four functionals and with spin–orbit coupling, and its ions at that structure, its Hartree–Fock orbitals and its dipole in small fields, in PySCF, 3 runs (3 to 10 atoms): 36 to 519 s each on 4 vCPUs (AMD EPYC).", "CCSD(T) in a quadruple-zeta basis, in PySCF, 5 runs (3 to 4 atoms): 9 to 152 s each on 4 vCPUs (AMD EPYC, Intel Xeon).", "ωB97X-D3(BJ) relaxations of a cation, with its vibrations, and its single points in four functionals and with spin–orbit coupling, in PySCF, 3 runs (3 to 10 atoms): 22 to 537 s each on 4 vCPUs (AMD EPYC, Intel Xeon).", "ωB97X-D3(BJ) relaxations of an anion, in PySCF (4 atoms): 341 s on 4 vCPUs (Intel Xeon).", "CCSD(T) in a quadruple-zeta basis, in PySCF, 3 runs (10 atoms): 145 to 487 s each on 8 vCPUs (AMD EPYC, Intel Xeon).", "ωB97X-D3(BJ) relaxations of an anion, with its vibrations, and its single points in four functionals and with spin–orbit coupling, in PySCF, 2 runs (3 to 10 atoms): 26 to 441 s each on 4 vCPUs (AMD EPYC).", "a repeat of two charges' ωB97M-V single points, for the orbital between them, in PySCF, 3 runs (14 atoms): 124 to 169 s each on 8 vCPUs (AMD EPYC)."]}